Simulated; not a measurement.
{"formula": "Bi3O4F", "space_group": "C2/c", "property": "electric field gradients and quadrupole couplings", "method": {"name": "r²SCAN", "program": "dft", "known_error": "In our tests on 74 crystals, 83 quadrupole couplings of various elements lay typically 10% from the measured ones, and within 25% four times in five, though small ones can be far off."}, "notes": ["The gradients are for atoms at rest. Vzz is the tensor's principal value of largest size. A coupling is the size of eQVzz/h, for the isotope's tabulated quadrupole moment Q (Stone, IAEA, INDC(NDS)-0833, 2021, and for Bi arXiv:2503.19488). A site's number counts its element's sites in the structure's order. The gradients are calculated with harder PAW data than usual, which can change the gradients at elements other than Bi by about a tenth.", "Spin–orbit coupling is left out, which can move the gradients at and beside Bi. In our tests it moved some heavy elements' by next to nothing, and Bi's in Bi₂Se₃ by over half.", "The remaining notes are on the crystal's structure and ground state.", "With spin–orbit coupling a gap in r²SCAN is usually too narrow, so it needn't be nearer the real one than the gap without."], "caution": "Some of these results are doubtful; see the notes after them.", "values": {"sites": {"Bi1": {"Vzz_1e21_V_per_m2": -26.3, "asymmetry": 0.36, "Vzz_axis": "along b", "isotope": "209Bi", "quadrupole_coupling_size_MHz": 268, "highest_NQR_line_MHz": 44.2}, "Bi2": {"Vzz_1e21_V_per_m2": -58.5, "asymmetry": 0.44, "Vzz_axis": "at 35° to its shortest bond (to O)", "isotope": "209Bi", "quadrupole_coupling_size_MHz": 597, "highest_NQR_line_MHz": 97.9}, "O1": {"Vzz_1e21_V_per_m2": -6.7, "asymmetry": 0.86, "isotope": "17O", "quadrupole_coupling_size_MHz": 4.15, "highest_NQR_line_MHz": 1.12}, "O2": {"Vzz_1e21_V_per_m2": 7.37, "asymmetry": 0.81, "isotope": "17O", "quadrupole_coupling_size_MHz": 4.56, "highest_NQR_line_MHz": 1.24}, "F": {"Vzz_1e21_V_per_m2": 3.54, "asymmetry": 0.62}}}, "structure": {"cell": {"a": 17.566, "b": 5.648, "c": 5.762, "beta": 100.19}, "sites": [["Bi", "4e", 0, 0.7091, 0.25], ["Bi", "8f", 0.1567, 0.2093, 0.2829], ["O", "8f", 0.07, 0.4327, 0.111], ["O", "8f", 0.1013, 0.0448, 0.5485], ["F", "4c", 0.25, 0.25, 0]], "relaxed_in": "r²SCAN", "starting_structure": "a calculated one from the Materials Project"}, "ground_state": {"method": "r²SCAN", "program": "dft", "energy_above_hull_meV_per_atom": 31, "magnetic_order": "none"}, "notes_on_the_results": {"notes": ["By Löwdin's projections, Bi1's p orbital along the axis of Vzz holds 0.58 electrons, and the two across it 0.50 each on average; Bi2's p orbital along the axis of Vzz holds 0.72 electrons, and the two across it 0.51 each on average. These counts move charge from anions to cations, so they compare only between sites with like neighbours, and to about 0.03 electron. In our tests such counts followed large changes of a gradient, but not always those of about 10%.", "Where the asymmetry is near 1, Vzz's sign and axis say little.", "The remaining notes are on the crystal's structure and ground state.", "Another structure of this formula, one from the Materials Project in space group P2/c, lies 17 meV per atom below the crystal.", "Without spin–orbit coupling, a wide gap in r²SCAN of an oxide of Bi is typically within about 10% of the measured edge of absorption."]}, "run_times": {"this_property": ["r²SCAN single point with electric field gradients (16 atoms, 147 k-points, 800 eV cutoff): 19 s on 16 vCPUs (AMD EPYC).", "r²SCAN single point (16 atoms, 147 k-points): 11 s on 16 vCPUs (AMD EPYC).", "Together these used 8.0 vCPU-minutes."]}}